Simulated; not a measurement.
{"fragment": "Mo(CO)6", "formula": "MoC6O6", "covered_by": "CO*, 14 in the cell, or 8.5 a nm²", "face": "tetragonal MoSi₂(112)", "about": "Part of a network of reactions for the thermal atomic layer deposition of MoSi2 on itself. The slab was cut from the crystal at rev-vdW-DF2's lattice (a = 3.215, c = 7.867 Å), and is 8.3 Å thick, with its lowest 57% of atoms held and Si outermost. In rev-vdW-DF2 it had the lowest surface energy of 19 endings of 9 low-index faces that aren't polar, each in its smallest cell, at chemical potentials midway between those of the film's equilibria with its two neighbouring solids. In rev-vdW-DF2's tests of this slab with Cl, CO and an adatom, a finer k-mesh than the energies' moved an energy of adsorption by up to 0.02 eV (1.8%), a wider cell (where the site was the same) by 0.03 eV (2.3%), and more held layers by 0.09 eV (7.4%), where the percentages are of those energies' mean size. Its outer atoms shift off their symmetric places, in patterns that lie within 0.02 eV a cell of one another. The film is taken to be this form of the crystal, though it may grow in another, or be amorphous.", "method": "Plane-wave PAW DFT in our DFT code. rev-vdW-DF2 made the structures and vibrations, from starts that learned potentials proposed, and r²SCAN+rVV10, optB88-vdW and RPBE are single points on those structures. optB88-vdW is close kin to rev-vdW-DF2, so their agreement shows little. RPBE has no dispersion, so it binds large fragments too weakly, to the slab and to each other. A star marks what is adsorbed. Energies are electronic, with no zero-point energy unless they say so. PET-MAD ran with D3 dispersion. The slab is Mo32Si80, with its lowest 64 atoms held, in a cell of 1.65 nm² by 30 Å, with a dipole correction. Its k-mesh is 2×2 shifted for structures and 2×2 shifted for energies, which are extrapolated from a Gaussian smearing of 0.2 eV. Each energy had a search for lower electronic states. rev-vdW-DF2's also tested for a magnet, and the other methods have spin only where it found one. In a bond or a structure the slab's atoms are marked (s) and the layer's (l), and z is from the slab's highest atom under the layer alone. Atoms count as bonded within 1.22 times the sum of their covalent radii plus 0.1 Å, and hollows of different stacking aren't told apart. Wavenumbers are with the slab held still, so by the reduced mass the stretch of a bond to one of its atoms is too low, by up to about half where that atom is much the lighter. The layer is held still too, so the stretch of a heavy atom's bond to one of its light atoms can be several times too low. The layer's copies are spectators, and whatever the equation names is added to them. Every structure has that same count, which stay whole on the slab but are arranged anew, and its energy is taken against the layer alone, as its own search arranged it, which needn't be the lowest way. What is added can squeeze the spectators into the rest of a small cell, which can cost more than on a wide face at this coverage. Only a metal atom that is added, bare or in a complex, may bond to spectators, and not if one of its ligands is their like. Any other bond to one counts as another species, and so as another step. Whether such a layer would form, or last at a process's temperature, isn't tested here.", "the_layer_alone_in_rev-vdW-DF2": {"copies_by_their_bonds": {"C to 1 Si": 6, "C to 1 Mo": 6, "C to 2 Si": 2}, "it_rebuilds_the_face": "It moves atoms of the slab by up to about 1.3 Å."}, "known_errors": ["Against 9 binding energies of H, O and small molecules on Ru, Rh and Ir, derived from measurements, the mean absolute error was 0.33 eV (29% of the mean size) in rev-vdW-DF2, 0.49 (43%) in r²SCAN+rVV10, 0.33 (29%) in optB88-vdW and 0.29 (25%) in RPBE. In rev-vdW-DF2, all of them were too strong. RPBE's error is mostly that of NH₃ and two alkanes, which it binds too weakly or not at all. In rev-vdW-DF2, 7 differences between them of over 0.2 eV (0.61 on average) were 25% off, and 100% had the right sign. So rev-vdW-DF2 missed our pass mark (0.2 eV and 25%, with differences under 50% off and 85% right in sign). Trends between faces are barely tested. No measured case had a halogen, a precursor or a large ligand, or was on Mo or a compound.", "In all 26 whole reactions that were checked against tabulated enthalpies (of metal halides, carbonyls and RuO₄), all four methods put the way from the gaseous precursor to the film too far uphill, by a mean 1.6 to 1.9 eV a molecule (47% to 57% of the mean size). Their spread doesn't show this error, and how it's shared among the steps is unknown.", "That check is of clean faces. Among spectators only two values were checked, water's binding among O on Ru and CO's barrier to burning among O on Rh (with 0.44 of a layer, against the measured 0.5), and the mean absolute error was 0.18 eV (20% of the mean size) in rev-vdW-DF2, 0.33 (37%) in r²SCAN+rVV10, 0.18 (21%) in optB88-vdW and 0.27 (30%) in RPBE. These are too few for a pass.", "A lower arrangement may exist. A fragment that is no step's reactant has seldom had such a start.", "Of 161 random states and tops on covered faces, a search twice as long from another seed found one lower by over 0.1 eV for 29 (18%), by 1.12 eV at most, and only a higher one for 25. It found one for 1 of the 2 that had none.", "In 14 random cases with no spin in the narrower cells, VASP's r²SCAN+rVV10 gave the saddles' heights over their two ends within 0.008 eV of this program's on average (1.0% of their mean size), and 0.04 eV at worst."], "search": "The learned potential PET-MAD relaxed 112 starts, and then 96 changes to the lowest. The starts brought the free molecule down onto the layer or into a hole in it, or took its poses from the clean face, so a lower form may lie behind a barrier. One more had DFT's state on the clean face, held while the spectators settled. Some were set aside, as two spectators came within bonding distance (25 starts); one of the slab's atoms left its site (19 starts); a spectator rose out of contact with the slab (16 starts); a spectator broke up (5 starts). Another learned potential relaxed the lowest again. DFT relaxed 4 of the proposed structures.", "reaction": "Mo(CO)6(g) → Mo(CO)6*", "its_energy_eV": {"clean": {"rev-vdW-DF2": -0.54, "r²SCAN+rVV10": -0.63, "optB88-vdW": -0.64, "RPBE": 1.01}}, "in_rev-vdW-DF2": {"bonded": "Mo to 1 Si; O to 1 Si (×2); C to 2 Si", "bonded_on_the_clean_face": "Mo to 1 Si; C to 2 Si; O to 1 Si", "bonds_to_the_slab_Å": {"Mo1–Si(s)": [2.81], "O11–Si(s)": [1.94], "C12–Si(s)": [1.86, 2.02], "O13–Si(s)": [1.7]}, "own_bonds_Å": {"Mo1–C2": 2.04, "C2–O3": 1.15, "Mo1–C4": 2.09, "C4–O5": 1.14, "Mo1–C6": 2.04, "C6–O7": 1.15, "Mo1–C8": 2.15, "C8–O9": 1.14, "Mo1–C10": 1.92, "C10–O11": 1.2, "Mo1–C12": 2.3, "C12–O13": 1.4}, "bader_charge_e": -2.17, "bader_charges_e": {"Mo1": 1.4, "C2": 0.89, "O3": -1.08, "C4": 0.95, "O5": -1.07, "C6": 0.82, "O7": -1.12, "C8": 0.96, "O9": -1.07, "C10": 0.67, "O11": -1.27, "C12": -0.95, "O13": -1.29}, "work_function_eV": {"the_layer_alone": 5.83, "with_it": 5.21}, "to_the_nearest_spectators_Å": ["O11–O(l) 2.56", "O11–O(l) 2.60", "O7–O(l) 2.72"]}, "doubts": ["Some of these results are doubtful; see the notes after them."], "notes_on_the_results": {"doubts": ["Mo(CO)6*, with the layer, moves an atom of the slab by about 1.66 Å, so it doesn't simply lie on the face as that was cut.", "In rev-vdW-DF2 3 of 4 starts of Mo(CO)6* didn't stay as they were. The lowest of those moved an atom of the surface by 2.2 Å, 1.29 eV below the given state, which may be short-lived.", "In rev-vdW-DF2 1 of 4 starts of Mo(CO)6* on the clean face didn't stay as they were. The lowest of those became Mo(CO)5* + CO*, 0.20 eV below the given state, which may be short-lived.", "The layer itself may not last. In rev-vdW-DF2 a structure of it in which one of the slab's atoms left its site lay 3.23 eV lower, and was set aside."]}, "run_times": ["a search for a fragment's layers with the learned potential PET-MAD (176 atoms): 10,150 s on 16 vCPUs (AMD EPYC).", "anneals by molecular dynamics, and relaxations with a learned potential, and not DFT (140 atoms): 82 s on one shared H100.", "relaxations with a learned potential, and not DFT, 2 runs (140 to 153 atoms): 3 to 7 s each on one shared H100.", "rev-vdW-DF2 relaxation of a slab in our DFT code, 12 runs (140 to 153 atoms): 502 to 2,268 s each on 16 vCPUs (AMD EPYC, Intel Xeon).", "rev-vdW-DF2 single point on a slab in our DFT code, with a search for lower electronic states, 6 runs (140 to 153 atoms): 65 to 369 s each on 16 vCPUs (AMD EPYC, Intel Xeon).", "a search for a fragment's poses with the learned potential PET-MAD (125 atoms): 2,367 s on 16 vCPUs (AMD EPYC).", "a search for a fragment's poses among spectators with the learned potential PET-MAD (153 atoms): 1,906 s on 16 vCPUs (AMD EPYC).", "a search for spectators' places around a held fragment with the learned potential PET-MAD (153 atoms): 470 s on 16 vCPUs (Intel Xeon).", "r²SCAN+rVV10 single point on a slab in our DFT code, with a search for lower electronic states, 3 runs (140 to 153 atoms): 188 to 377 s each on 16 vCPUs (AMD EPYC, Intel Xeon).", "optB88-vdW single point on a slab in our DFT code, with a search for lower electronic states, 3 runs (140 to 153 atoms): 51 to 120 s each on 16 vCPUs (AMD EPYC, Intel Xeon).", "RPBE single point on a slab in our DFT code, with a search for lower electronic states, 3 runs (140 to 153 atoms): 39 to 115 s each on 16 vCPUs (AMD EPYC, Intel Xeon).", "rev-vdW-DF2 force constants of an adsorbate by finite differences in our DFT code, 3 runs (153 atoms): 1,499 to 1,841 s each on 16 vCPUs (Intel Xeon)."]}